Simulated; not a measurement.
{"formula": "Rb2Bi2(SeO3)3F2", "space_group": "Cm", "property": "point defect", "of": {"defect": "F vacancy"}, "method": {"name": "HSE06 supercell at one k-point, with the atoms held where r²SCAN left them after a search in PBEsol, and corrected for its size", "program": "VASP 6.6.1, with our DFT code for the band gap and the permittivities, and pydefect 0.10.1 for the correction", "known_error": "Seven anion vacancies' levels were 0.5 eV from measured ones on average."}, "notes": ["Charges from +1 to −3 were calculated, in a supercell of 54 atoms whose images lie 9.8 Å apart. There, at one mean-value k-point, away from Γ, VASP relaxed 13 defect structures with PBEsol, and then, with r²SCAN, the best at each charge that the defect held. A relaxation stops, often at its first step in the second functional, once it is predicted to gain under 4 meV more in the first or 8 meV in the second, and that gain is counted. One that runs out of steps may have up to 50 meV left. The size correction (after Kumagai and Oba) uses a static permittivity of 11 to 39 by axis.", "A charge more negative than −1 would be unusual for this defect, and isn't counted.", "In such a compound of Bi, HSE06's gap may be too wide as well as too narrow, and the levels' depths err with it.", "The remaining notes are on the crystal's structure and ground state.", "With spin–orbit coupling a gap in r²SCAN is usually too narrow, so it needn't be nearer the real one than the gap without."], "caution": "Some of these results are doubtful; see the notes after them.", "values": {"host_band_gap_eV": 4.53, "stable_charges": [1, -1], "further_charges_may_be_stable": true, "transition_levels": [{"charges": "+1/-1", "above_valence_band_eV": 2.92, "below_conduction_band_eV": 1.61}]}, "structure": {"cell": {"a": 13.189, "b": 5.971, "c": 7.719, "beta": 92.91}, "sites": [["Rb", "2a", 0, 0, 0], ["Rb", "2a", 0.4246, 0, 0.3419], ["Bi", "2a", 0.1151, 0, 0.5226], ["Bi", "2a", 0.7115, 0, 0.1821], ["Se", "2a", 0.3088, 0, 0.8973], ["Se", "2a", 0.6117, 0, 0.7498], ["Se", "2a", 0.8432, 0, 0.5623], ["O", "2a", 0.1878, 0, 0.8135], ["O", "2a", 0.5843, 0, 0.9635], ["O", "2a", 0.9415, 0, 0.4246], ["O", "4b", 0.0378, 0.2849, 0.6683], ["O", "4b", 0.2723, 0.2842, 0.4775], ["O", "4b", 0.3092, 0.2237, 0.0357], ["F", "4b", 0.0973, 0.2522, 0.2669]], "relaxed_in": "r²SCAN", "starting_structure": "a measured one from the Crystallography Open Database"}, "ground_state": {"method": "r²SCAN", "program": "our DFT code", "energy_above_hull_meV_per_atom": 0, "magnetic_order": "none"}, "notes_on_the_results": {"notes": ["VASP then ran HSE06 on five of the defect's structures and on the perfect cell, with the atoms held. Those are the states that were stable in r²SCAN or might become so, and the hybrid hasn't tested any other charge. The valence-band top is the perfect cell's highest level, moved by r²SCAN's step from its k-point to the true top, and the gap of 4.5 eV is HSE06's by our DFT code. These values leave out spin–orbit coupling, which narrows the ground state's gap by 0.69 eV.", "The study in r²SCAN has these doubts. At a charge of −3, but for the move of the conduction-band bottom to HSE06's, electrons are bound hardly more deeply than in the perfect crystal, if at all, and may lie on the host. So that charge isn't counted. Whether a charge more negative than −1 is stable isn't known, since that turns on an energy that this method can't give. The hybrid ran only on its structures, so a level beside a charge of −3 isn't settled here either.", "As the Fermi level rises through the gap, the defect's charge seems to go from +1 to −1, then −3. (+1/−1) lies 2.92 eV above the valence-band top and 1.61 eV below the conduction-band bottom. It takes more than one electron at once (negative U), and there the charge 0 lies 0.16 eV higher. (−1/−3) isn't settled, and came out 3.59 eV above the valence-band top and 0.94 eV below the conduction-band bottom. It takes more than one electron at once (negative U), and there the charge −2 lies 0.24 eV higher.", "Counting from the valence-band top, the study from r²SCAN's energies, in the same gap, has (+1/−1) at 2.88 eV; (−1/−3) at 3.51 eV. Not all of that study's levels are settled.", "At a charge of +1, its 2 nearest Bi (at first 2.23 to 2.48 Å away) move about 0.2 Å outwards. At a charge of −1, its 2 nearest Bi (at first 2.23 to 2.48 Å away) move by 0.3 to 0.5 Å inwards. At a charge of −3, its 2 nearest Bi (at first 2.23 to 2.48 Å away) move about 0.45 Å inwards.", "At a charge of −3 the defect has more electrons than its kind usually holds. The extra electrons may be trapped on the host's atoms beside it, and no run shows whether they would be lower if trapped far away.", "The remaining notes are on the crystal's structure and ground state.", "Without spin–orbit coupling, a wide gap in r²SCAN of an oxide of Bi is typically within about 10% of the measured edge of absorption."]}, "run_times": {"this_property": ["Our DFT code, r²SCAN single point (18 atoms, 36 k-points): 13 s on 4 vCPUs (AMD EPYC).", "Our DFT code, HSE06 single point with band energies (18 atoms, 30 k-points, bands at 3 k-points): 82 s on 16 vCPUs (AMD EPYC).", "Our DFT code, r²SCAN single point with band energies (18 atoms, 75 k-points, bands at 4 k-points): 53 s on 4 vCPUs (Intel Xeon).", "Our DFT code, r²SCAN DFPT Γ-point phonons, permittivity and Born charges with their ground state (18 atoms, 36 k-points, further k-points of its own for the field's response): 70 s on 16 vCPUs (AMD EPYC).", "pydefect, finite-size charge corrections, 18 runs: 2 to 4 s each on 4 vCPUs, summing to 52 s.", "Its runs, timed or not, include those on the perfect crystal, and the semilocal search for the defect's structures."]}}